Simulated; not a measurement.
{"formula": "La4PtPSe2", "space_group": "P2/m", "property": "optical response and colour of a metal", "method": {"name": "r²SCAN+rVV10", "program": "dft", "known_error": "In our tests on 21 metals, its reflectance near 633 nm missed the measured one by 4 percentage points in the median, but by 19 to 28 in copper, TiN and AuAl₂, and in an earlier test by 38 in VN."}, "notes": ["The spectrum is that of independent particles, without local fields or spin–orbit coupling. The free electrons' damping isn't calculated, but taken as 0.1 eV. The transitions between bands are smeared by 0.1 eV, and their lifetimes, which would smooth peaks and dips, are left out.", "A reflectance is a flat surface's at normal incidence, and the colour is that of its mirror reflection in daylight. They and ε are means over polarisations. The film is free-standing and has that mean ε, and the sunlight is AM1.5G. The sphere is far smaller than the wavelength, and a value for a range is a mean over photon energy. The dip is the lowest clear local minimum from 390 to 750 nm, and its place is only rough.", "r²SCAN+rVV10 misplaces the f levels of La, so the transitions from or to them are unreliable.", "The lowest plasmon is taken as the first energy at which ε₁ rises through zero with an ε₂ under 2, or under 5 if that zero is sharp. The strongest peak of energy loss can lie far higher. Over 8 eV ε₁ often grazes zero, so the plasmon can be many eV wide, and another zero could have counted. Its energy hasn't been tested against measurement."], "values": {"unscreened_plasma_energy_of_free_electrons_eV": 2.35, "least_unscreened_plasma_energy_over_polarisations_eV": 1.81, "polarisation_of_plasmon_and_onset": "in the direction in which the crystal conducts best", "lowest_plasmon_eV": 11.79, "interband_onset_eV": null, "reflectance_percent": {"450 nm": 27, "550 nm": 24, "633 nm": 18, "650 nm": 21}, "permittivity_at_633_nm": {"ε1": 3.4, "ε2": 3.3}, "dip_in_reflectance": {"wavelength_nm": 620, "reflectance_percent": 17}, "interband_ε2": {"0.5 eV": 33, "0.75 eV": 19, "1 eV": 12, "1.25 eV": 6.9, "1.5 eV": 6.6, "2 eV": 2.8, "3 eV": 4.8, "5 eV": 6.8}, "colour_CIELAB": {"L*": 55, "a*": -6, "b*": -7, "C*": 9}, "sunlight_absorbed_by_an_opaque_piece_percent": 64, "daylight_through_a_10_nm_film_percent": 65, "width_of_hyperbolic_range_eV": 0.0, "absorption_of_a_small_sphere_in_water_um2_per_um3": {"400 to 700 nm": 10, "700 to 1350 nm": 14}, "mean_interband_ε2_from_800_to_2500_nm": 13}, "structure": {"cell": {"a": 7.495, "b": 4.218, "c": 7.531, "beta": 109.62}, "sites": [["La", "2m", 0.2605, 0, 0.7591], ["La", "2n", 0.2405, 0.5, 0.2308], ["Pt", "1a", 0, 0, 0], ["P", "1e", 0.5, 0.5, 0], ["Se", "1f", 0, 0.5, 0.5], ["Se", "1g", 0.5, 0, 0.5]], "relaxed_in": "r²SCAN+rVV10", "starting_structure": "a calculated one from the Alexandria database"}, "ground_state": {"method": "r²SCAN+rVV10", "program": "dft", "energy_above_hull_meV_per_atom": 73, "magnetic_order": "none"}, "notes_on_the_results": {"notes": ["The free electrons' plasma energy is 2.35 eV (2.9 along b, 2.2 at 51° from a and 1.8 at 32° from c). The plasmon is given for light polarised in the direction in which the crystal conducts best. That polarisation's ε₁ first rises through zero at 1.51 eV, but with an ε₂ of 4.2 that is too damped to count as a plasmon. With such a loss a zero counts only if its width is under a fifth of its energy, and this one's width is 0.72 eV. The lowest zero that is sharp, or has little loss, is the plasmon at 11.79 eV.", "Up to 8 eV, the mean ε₂ of the transitions between bands has local peaks of 11 at 4.4 eV and 9.1 at 5.6 eV. For light polarised in the direction in which the crystal conducts best, the ε₂ of the transitions between bands is already over 1 at 0.3 eV, the lowest energy that is looked at, so no onset is given. A clear window, in which it stays under 1 just above the plasmon, is looked for only where the plasmon lies under 5 eV.", "At 633 nm, depending on the polarisation, the reflectance runs from 15 to 21%, a contrast of 6 points.", "Between 0.5 and 5 eV, a small sphere of it in water absorbs with its most prominent peak at 1.22 eV, where its cross-section for each volume is 19 μm² per μm³ and ε is −2.5 + 4.0i for the polarisation that absorbs most. By 5 eV that cross-section has risen further, to 45. The sphere's plasmon needs ε₁ near −3.5 and a small ε₂.", "From 0.52 eV to 1.50 eV, ε₁ is negative for one polarisation and positive for another, and that is the widest of several such stretches. But to count as hyperbolic it has to be larger in size than ε₂ in both, and no such range is 0.05 eV wide. Within that stretch it comes nearest at 1.38 eV, where ε is −2.3 + 4.7i along b and 4.1 + 9.2i at 25° from a."]}, "run_times": {"this_property": ["r²SCAN+rVV10 single point with independent-particle optics (8 atoms, 250 k-points, 166 bands, k·p interpolation between the k-points): 55 s on 16 vCPUs (AMD EPYC)."]}}